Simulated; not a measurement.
{"formula": "CoIr3", "space_group": "Cmmm", "property": "relaxed structure and formation energy", "method": {"name": "r²SCAN", "program": "our DFT code", "known_error": "On magnetic metals in our tests, it missed measured formation enthalpies by 0.08 eV per atom and volumes by 2% on average. Its competing phases and elements may have used any of our builds. Put on one zero, their energies agreed within 0.13 meV per atom in nine of ten, but about one magnetic run in fifty ended in another state."}, "notes": ["A learned potential took the relaxation's first steps, and DFT finished it. No distortion of lower symmetry was looked for, except any that an order of spins or orbitals brings, so the crystal may be unstable against one.", "The values with spin–orbit coupling rest on a further run, with no atom moved and the spins started along c. All the others leave it out. In our tests on six compounds, our DFT code and VASP differed by 0.01 eV per atom on average in the coupling's effect on the formation energy.", "The hull is built from a list of measured and predicted phases of these elements, in the same method. Most of those were relaxed by a learned potential and then loosely by DFT, which in a few left the potential's cell as it was.", "In our tests the cohesive energies of 22 transition metals missed by 0.4 eV per atom on average, and a compound carries its elements' errors in proportion.", "The states at the Fermi level are averaged over about 0.1 eV.", "A label such as Ir1 counts that element's sites, in the structure's order.", "The formation energy is relative to ferromagnetic fcc Co (lower in r²SCAN than its usual form) and fcc Ir.", "r²SCAN puts the magnetic metals Cr, Fe and Co too low in energy beside many of their compounds, so one that has been made can seem unstable, most of all where that element is among its competing phases. In our tests, the formation energies of CoSb, Co₂P, Zr₂Co, HfCo₂, FeGe, FeSi and Cr₃Si lay about 0.1 to 0.2 eV per atom above measured ones, but those of Pt's alloys with Cr or Fe (CrPt₃, FePt, FePt₃ and Fe₃Pt) lay about as far below.", "r²SCAN can give a metal moments that are too large, or that the real one lacks, and can choose the wrong order."], "values": {"formation_energy_eV_per_atom": 0.021, "energy_above_hull_meV_per_atom": 21, "cohesive_energy_eV_per_atom": 6.5, "band_gap_eV": 0.0, "states_at_fermi_level_per_eV_per_atom": 0.93, "unenhanced_sommerfeld_coefficient_mJ_per_K2_per_mol_of_atoms": 2.19, "density_g_per_cm3": 19.42, "volume_Å3_per_atom": 13.58, "magnetic_order": "antiferromagnetic", "kind_of_order_is_decided_in_this_method": true, "net_moment_μB_per_formula_unit": 0.0, "formation_energy_with_spin_orbit_eV_per_atom": 0.011, "band_gap_with_spin_orbit_eV": 0.0, "states_at_fermi_level_with_spin_orbit_per_eV_per_atom": 0.97, "dimensions_of_bonding": 3, "is_polar": false, "nearest_neighbours_Å": {"Co–Ir": 2.68, "Ir–Ir": 2.68}, "neighbours": {"Co": "10 Ir at 2.68 Å and 2 Co at 2.69 Å [cuboctahedron]", "Ir1": "2 Co at 2.68 Å and 10 Ir (8 at 2.68 and 2 at 2.69 Å) [cuboctahedron]", "Ir2": "8 Ir (6 at 2.68 and 2 at 2.69 Å) and 4 Co at 2.68 Å [cuboctahedron]"}, "lowest_mixture_of_other_formulas": [{"formula": "Ir", "share_of_atoms": 0.75}, {"formula": "Co", "share_of_atoms": 0.25}], "energy_above_that_mixture_meV_per_atom": 21}, "structure": {"cell": {"a": 5.351, "b": 7.556, "c": 2.688}, "sites": [["Co", "2a", 0, 0, 0], ["Ir", "2b", 0.5, 0, 0], ["Ir", "4f", 0.25, 0.25, 0.5]], "relaxed_in": "r²SCAN", "before_relaxation": {"source": "a calculated one from the Alexandria database", "space_group": "Cmmm", "cell": {"a": 5.366, "b": 7.573, "c": 2.707}, "sites": [["Co", "2a", 0, 0, 0], ["Ir", "2b", 0.5, 0, 0], ["Ir", "4f", 0.25, 0.25, 0.5]]}}, "notes_on_the_results": {"notes": ["Another structure of this formula, one built by analogy with a form of NiIr₃, in space group I4/mmm, lies 18 meV per atom below the crystal. That structure has a formation energy of 0.003 eV per atom and 13.6 Å³ per atom, and is listed with 4 atoms in its primitive cell. On its own mesh of k-points, that structure's gap is zero in r²SCAN."]}, "run_times": {"relaxation_and_ground_state": ["The learned potential PET-OMat, first guess at the structure, which DFT may not use (4 atoms): 9 s on 4 vCPUs (AMD EPYC).", "Our DFT code, r²SCAN single point, 10 runs: from 7 s (4 atoms, 864 k-points, light settings) to 34 s (8 atoms, 432 k-points, spin-polarised, light settings) on 4 vCPUs (Intel Xeon), summing to 3.0 min.", "Our DFT code, r²SCAN single point, 9 runs (spin-polarised): from 10 s (8 atoms, 432 k-points, light settings) to 63 s (8 atoms, 2,160 k-points) on 16 vCPUs (Intel Xeon), summing to 3.6 min.", "Our DFT code, r²SCAN relaxation, 7 runs (spin-polarised): from 12 s (4 atoms, 704 k-points, 5 steps) to 89 s (8 atoms, 2,160 k-points, 3 steps) on 16 vCPUs (Intel Xeon), summing to 4.8 min.", "Our DFT code, r²SCAN single point with band energies (8 atoms, 2,160 k-points, bands at 482 k-points, spin-polarised): 75 s on 16 vCPUs (Intel Xeon).", "Our DFT code, r²SCAN single point with density of states (8 atoms, 192 k-points, 1,536-point k-mesh for the density of states, spin-polarised): 25 s on 16 vCPUs (Intel Xeon).", "Our DFT code, r²SCAN+SOC single point with density of states (8 atoms, 192 k-points, 1,536-point k-mesh for the density of states): 73 s on 16 vCPUs (Intel Xeon).", "Together these used 3.2 vCPU-hours."]}}